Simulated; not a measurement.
{"formula": "Zr8VSn2", "space_group": "Immm", "property": "magnetic moments under pressure", "method": {"name": "r²SCAN, from cells of slightly less and more volume with the shape and atoms relaxed, at 0 K", "program": "dft", "known_error": "In our tests of r²SCAN on three strongly magnetic metals, the net moment's fall with pressure was within 12% of the measured one in two of them, but three times too small in YFe₂, and in 29 crystals whose d ln m/d ln V was 1 or more, another meta-GGA found no magnetic order in half, and typically differed by a factor of two in the rest."}, "notes": ["The values leave out spin–orbit coupling.", "The remaining notes are on the crystal's structure and ground state.", "r²SCAN can give a metal moments that are too large, or that the real one lacks, and can choose the wrong order."], "values": {"log_moment_slope_with_log_volume": 2.82, "hydrostatic_bulk_modulus_GPa": 97.0}, "structure": {"cell": {"a": 5.121, "b": 6.72, "c": 14.158}, "sites": [["Zr", "4g", 0, 0.2597, 0], ["Zr", "4i", 0, 0, 0.1736], ["Zr", "8l", 0, 0.2268, 0.3676], ["V", "2b", 0, 0.5, 0.5], ["Sn", "4j", 0.5, 0, 0.3109]], "relaxed_in": "r²SCAN", "starting_structure": "a calculated one from the Alexandria database"}, "ground_state": {"method": "r²SCAN", "program": "dft", "energy_above_hull_meV_per_atom": 91, "magnetic_order": "ferrimagnetic"}, "notes_on_the_results": {"notes": ["With 2% less and more volume (steps of 0.02 in ln V), and the shape and atoms relaxed, in the same magnetic order, the pressure changes by +2.01 and −1.87 GPa, which is a bulk modulus of 97.0 GPa. Each 1% of volume changes a by 0.23%, b by 0.43% and c by 0.34%.", "The integral of the spin density's size, which is 0.43 μB per atom, changes by −5.81% when squeezed and by +5.48% when stretched, so d ln m/d ln V is 2.82. The net moment changes by −0.051 and +0.043 μB per formula unit."]}, "run_times": {"this_property": ["r²SCAN relaxation in a fixed cell, 6 runs (11 atoms, 432 k-points, spin-polarised): from 36 s (4 steps) to 4.0 min (5 steps) on 16 vCPUs, summing to 8.4 min."]}}